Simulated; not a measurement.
{"formula": "Pd2PtSe6", "space_group": "C2/m", "property": "electric field gradients and quadrupole couplings", "method": {"name": "r²SCAN+rVV10", "program": "dft", "known_error": "In our tests on 74 crystals, 83 quadrupole couplings of various elements lay typically 10% from the measured ones, and within 25% four times in five, though small ones can be far off."}, "notes": ["The gradients are for atoms at rest. Vzz is the tensor's principal value of largest size. A site's number counts its element's sites in the structure's order.", "Spin–orbit coupling is left out, which can move the gradients at and beside Pt. In our tests it moved some heavy elements' by next to nothing, and Bi's in Bi₂Se₃ by over half."], "caution": "Some of these results are doubtful; see the notes after them.", "values": {"sites": {"Pd": {"Vzz_1e21_V_per_m2": null}, "Pt": {"Vzz_1e21_V_per_m2": null}, "Se1": {"Vzz_1e21_V_per_m2": -4.04, "asymmetry": 0.86, "Vzz_axis": "at 58° to its shortest bond (to Pt)"}, "Se2": {"Vzz_1e21_V_per_m2": -1.52, "asymmetry": 0.07, "Vzz_axis": "along a"}, "Se3": {"Vzz_1e21_V_per_m2": -5.72, "asymmetry": 0.63, "Vzz_axis": "at 59° to its shortest bond (to Pt)"}}}, "structure": {"cell": {"a": 11.607, "b": 3.682, "c": 10.236, "beta": 113.29}, "sites": [["Pd", "4i", 0.333, 0, 0.6666], ["Pt", "2a", 0, 0, 0], ["Se", "4i", 0.0076, 0, 0.2479], ["Se", "4i", 0.3258, 0, 0.4188], ["Se", "4i", 0.3411, 0, 0.9155]], "relaxed_in": "r²SCAN+rVV10", "starting_structure": "a calculated one from the Alexandria database"}, "ground_state": {"method": "r²SCAN+rVV10", "program": "dft", "energy_above_hull_meV_per_atom": 30, "magnetic_order": "none"}, "notes_on_the_results": {"notes": ["In 10²¹ V/m², Vzz comes out as +2.64 (asymmetry 0.04) at Pd and +7.41 (asymmetry 0.00) at Pt. That isn't given as a value, since it's what is left of large parts that cancel, on which our codes have disagreed.", "By Löwdin's projections, Se1's p orbital along the axis of Vzz holds 1.48 electrons, and the two across it 1.42 each on average; Se2's p orbital along the axis of Vzz holds 1.46 electrons, and the two across it 1.43 each on average; Se3's p orbital along the axis of Vzz holds 1.49 electrons, and the two across it 1.41 each on average. These counts move charge from anions to cations, so they compare only between sites with like neighbours, and to about 0.03 electron. In our tests an imbalance of under 0.2 electron followed the gradient poorly.", "Where the asymmetry is near 1, Vzz's sign and axis say little.", "The remaining notes are on the crystal's structure and ground state.", "The ground state's bands, in r²SCAN+rVV10, touch or overlap only slightly, and that functional can close a real gap.", "Spin–orbit coupling takes the ground state's density of states at the Fermi level from 0.11 to 0.15 per eV per atom."]}, "run_times": {"this_property": ["r²SCAN+rVV10 single point with electric field gradients, 2 runs (9 atoms): 24 s (972 k-points) and 39 s (2,100 k-points) on 16 vCPUs (AMD EPYC).", "r²SCAN+rVV10 single point (9 atoms, 432 k-points): 23 s on 16 vCPUs (AMD EPYC).", "Together these used 23 vCPU-minutes."]}}